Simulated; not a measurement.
{"formula": "La2ScIn2", "space_group": "P4/mbm", "property": "a calculation that gave no result", "of": {"calculation": "magnetocrystalline anisotropy", "settings": {"functional": "r2SCAN", "self-consistent": false}}, "method": {"name": "magnetocrystalline anisotropy, for the crystal as relaxed in r²SCAN", "program": "dft"}, "notes": ["The remaining notes are on the crystal's structure and ground state.", "r²SCAN can give a metal moments that are too large, or that the real one lacks, and can choose the wrong order."], "caution": "The crystal's structure or ground state is in some doubt; see the notes after the results.", "structure": {"cell": {"a": 8.066, "c": 4.802}, "sites": [["La", "4g", 0.1672, 0.6672, 0], ["Sc", "2b", 0, 0, 0.5], ["In", "4h", 0.3672, 0.8672, 0.5]], "relaxed_in": "r²SCAN", "starting_structure": "a calculated one from the Alexandria database"}, "ground_state": {"method": "r²SCAN", "program": "dft", "energy_above_hull_meV_per_atom": 56, "magnetic_order": "antiferromagnetic", "kind_of_order_is_decided_in_this_method": false}, "notes_on_the_results": {"notes": ["The anisotropy is not settled, since the spins' response to spin–orbit coupling could not be solved.", "The remaining notes are on the crystal's structure and ground state.", "The magnetic order is undecided, since the lowest states are too close to rank with confidence."]}, "run_times": {"this_calculation": ["r²SCAN single point with force-theorem magnetic anisotropy, stopped by an error, 2 runs (20 atoms, 64 k-points, spin-polarised): 7.6 to 9.2 min each on 16 vCPUs (Intel Xeon)."]}}